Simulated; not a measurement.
{"formula": "Cs3SiS3", "space_group": "C2/m", "property": "orbital make-up of the electronic states", "method": {"name": "r²SCAN+rVV10, with Löwdin's projections of the states", "program": "our DFT code", "known_error": "In our tests on 61 crystals, our DFT code and VASP agreed within 0.05 eV on a centre and 1 point on a share nine times in ten, but another choice of orbitals often changes a share by 10 to 60% of itself, and typically moves a centre by 0.1 eV, or by 0.3 for an early metal's d and 0.7 for a metal's p."}, "notes": ["Our DFT code projects the states on free atoms' orbitals, made orthogonal by Löwdin's method, and our own script averages over energy, so counts and shares are approximate.", "A shell's centre is the mean energy of the middle 80% of its filled states, over all its element's atoms, and its marks are the means around their 10% and 90% points. Its count includes its share of the bonds, so a formally empty shell has one too.", "Energies are from the valence-band top, and states are counted down to −17 eV. A shell may have gaps between its marks, so its centre is a mean and needn't be a level. Weight in a distant band can pull a mark far out, and the centre too.", "The shares of the highest filled and the lowest empty state are means over any states that are degenerate with them. Those within 0.3 eV can differ, since a flatter band nearby can outweigh that state.", "The empty d shell of Cs isn't projected on, so the other atoms' shares take in part of that weight.", "These states are calculated without spin–orbit coupling, which would split Cs 5p.", "The remaining notes are on the crystal's structure and ground state.", "The gap in r²SCAN+rVV10 is typically 20 to 30% too narrow, by our tests."], "caution": "Some of these results are doubtful; see the notes after them.", "structure": {"cell": {"a": 9.227, "b": 13.295, "c": 8.512, "beta": 115.41}, "sites": [["Cs", "4e", 0.25, 0.25, 0], ["Cs", "4h", 0, 0.1738, 0.5], ["Cs", "4i", 0.2681, 0, 0.3135], ["Si", "4i", 0.3915, 0, 0.8539], ["S", "4i", 0.1608, 0, 0.8607], ["S", "8j", 0.0898, 0.3681, 0.2828]], "relaxed_in": "r²SCAN+rVV10", "starting_structure": "a calculated one, made by putting other elements into a structure from the Materials Project or the Crystallography Open Database and relaxing it with the learned potential PET-OMat"}, "values": {"filled_shells": {"Cs 5p": {"electrons_per_atom": 6.0, "centre_eV": -8.38, "lower_mark_eV": -8.8, "upper_mark_eV": -8.0}, "Si 3p": {"electrons_per_atom": 2.3, "centre_eV": null, "lower_mark_eV": null, "upper_mark_eV": -1.9}, "S 3p": {"electrons_per_atom": 5.1, "centre_eV": -1.68, "lower_mark_eV": -4.4, "upper_mark_eV": -0.6}}, "shares_within_0.3_eV_of_the_valence_band_top_percent": {"S 3p": 71, "Si 3p": 14, "the rest": 15}, "shares_within_0.3_eV_of_the_conduction_band_bottom_percent": {"Si 3p": 8, "S 3p": 5, "the rest": 86}, "shares_of_the_highest_filled_state_percent": {"S 3p": 74, "Si 3p": 13, "the rest": 13}, "shares_of_the_lowest_empty_state_percent": {"Si 3p": 7, "S 3p": 2, "the rest": 91}}, "ground_state": {"method": "r²SCAN+rVV10", "program": "our DFT code", "energy_above_hull_meV_per_atom": 0, "magnetic_order": "none"}, "notes_on_the_results": {"notes": ["Part of Si 3p lies far down, among the s bands, which pull its lower mark down to −11.9 eV, and can pull its centre too, which comes out at −5.38 eV, so neither is given as a value.", "The highest energy at which Cs 5p holds most of the states is −7.86 eV, and the next band begins 0.90 eV above that.", "The rest of the states lies in shells that aren't named, such as most elements' outer s, or in no orbital, as between the atoms. At the conduction-band bottom it is so large that the named shells are a poor description. Most metals' empty p shells aren't projected on, so their neighbours' counts and shares take in part of that weight."]}, "run_times": {"this_property": ["Our DFT code, r²SCAN+rVV10 single point with density of states (14 atoms, 4×4×4 k-mesh, 8×8×8 k-mesh for the density of states): 39 s on 16 vCPUs (Intel Xeon)."]}}